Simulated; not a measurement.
{"title": "Selective deposition: HfCpCl₃ [trichloro(cyclopentadienyl)hafnium] on a layer of the inhibitor AcOH [acetic acid] on bare Cu(111)", "layer": {"each_molecule_binds_by": "AcOH → C₂H₃O₂* + ½ H₂", "molecules_in_the_full_cell": 10, "molecules_per_nm2": 6.7, "note": "The layer is taken as given here, whether or not it would form and last at a process's temperature."}, "notation": "A star marks what is bound to the surface, and an inhibitor's group is written as its formula in square brackets.", "series": [{"series": "Selective deposition: HfCpCl₃ [trichloro(cyclopentadienyl)hafnium] on a layer of AcOH [acetic acid] on each surface", "what_changes": "the surface"}, {"series": "Selective deposition: each precursor on a layer of AcOH [acetic acid] on bare Cu(111)", "what_changes": "the precursor"}, {"series": "Selective deposition: HfCpCl₃ [trichloro(cyclopentadienyl)hafnium] on a layer of each inhibitor on bare Cu(111)", "what_changes": "the inhibitor"}], "method": {"slab": "The slab was cut from the bulk crystal, with 4 atomic layers. The lowest 2 are held at the bulk's places. Its pattern was then repeated in a wider cell. Learned potentials proposed the layer's packing. For this record DFT relaxed all but the 54 held atoms of the slab's 178 (Cu₁₀₈C₂₀H₃₀O₂₀), in a periodic cell of 13.08 by 13.08 Å at 120° (1.48 nm²) that is 30 Å high. Those atoms and that height are the full layer's.", "dft": "Plane-wave PAW DFT, with a cutoff of 540 eV (around which the plane waves fade out), a 2×2 mesh of k-points shifted from Γ by 0.5 and 0.5 of a step, Gaussian smearing of 0.2 eV and a dipole correction. Each gas is one molecule in a box, at the same cutoff. Structures were converged on r²SCAN+rVV10's own forces, to 0.05 eV/Å, or at worst 0.1, unless a doubt says otherwise, by our optimiser, in which a learned potential only chooses the next point. Each energy is then a single point with a search for lower electronic states, magnetic ones included. The values in optB88-vdW and rev-vdW-DF2 are such single points on r²SCAN+rVV10's structures, and not those methods' own minima or saddles.", "search": "The structures were proposed by the potential PET-MAD (PET-MAD-S 1.6, learned from r²SCAN without spin), with D3(BJ) added. For binding, the whole precursor was dropped on the layer from up to 28 starts, and the lowest were briefly annealed with the layer. A reaction's own start counts as bound too, unless the potential's way in to it has a hump that would hinder it. A lower start behind such a hump is noted, or listed as a reaction if it binds by over 1.8 eV. Each search's energies count from the lowest, in DFT, of a few forms of the layer alone, among them any lower one that it had itself made. These reactions were searched, unless a note says otherwise: the sort that is fastest on the clean face and up to two others, at the roomiest places that the layer leaves, and the likeliest of a few sorts of attack on the inhibitor. For each, the precursor was lowered into the layer from up to 28 starts, held with its bonds half made, and annealed. The lowest structures were climbed to saddles, or scanned along those bonds. Where the top was low, the precursor was also drawn back out by stages, to look for a higher point on its way in. DFT then converged the best path's top and its products, but didn't follow the path between them. A saddle has a negative curvature in DFT along the reacting bonds, and may have soft unstable motions besides. Where none was reached, the top is a structure that springs held, without the springs' energy, which can lie above or below the true saddle. Where the way in has a top too, the values are for the one whose free energy at 500 K is estimated to be higher, and each rate takes whichever is higher by its own method and temperature. A second learned potential also annealed some of the best structures, and its structure is used where DFT found that clearly lower. A lower pose or path, or another reaction altogether, may exist.", "states": "All of these are r²SCAN+rVV10's, unless a key names another method. An atom's number is its place in the cell, and a bonded neighbour is any atom within about 1.3 times the sum of the covalent radii, which at a saddle can be a mere contact. Energies count from the surface before the step, with any arriving gas far away. The dipole is the whole cell's, and is positive where its positive end is on top. The room above a site is the mean distance to the inhibitors' nearest heavy atom from points 1.5, 3 and 4.5 Å above it, each counted up to 6 Å. Positions are those of the precursor and the atoms that hold it, with the vacuum along +z.", "rates": "Rates are by transition-state theory, from each named method's energies on r²SCAN+rVV10's structures, with a value for each temperature. The spread is the range of the methods' logarithms. rev-vdW-DF2 and optB88-vdW are close kin, so their agreement shows little. Gases are ideal, with their translation, rigid rotation, symmetry number and spin. Estimated vibrations come from a rule of ours, which turns a gas's rigid motions into soft vibrations and is fitted to calculated ones, so their prefactors are only typical ones. On 919 calculated states, most of them outside that fit, it misses the free energy's thermal part by 12% on average (about 13-fold in a rate at 280 °C), and by far more with bulky ligands, so it's shifted to match a like calculated state where there is one. For a bulky precursor that is bonded or reacting on an insulator's layer, that shift instead comes from fits of ours to how tightly its structure is held, made on about 4,000 calculated states. With each face left out in turn, they miss those states' thermal part by 5% on average (about threefold in a rate at 250 °C). They're less sure in the most crowded states, and at a top that is no saddle. On a conductor's layer the same fits are used, and are less sure, since they were made on insulators. They're corrected there by half of their mean miss on the clean face, for that precursor or else for others. Every site is taken to cover 0.2 nm², to match the calculated one, to ignore its neighbours and to trap each molecule that strikes it while it's empty. Desorption follows from that by detailed balance. “At once” marks a constant over kT/h, about 10¹³ s⁻¹, where this theory fails and no spread is given. A reaction's rate is how fast an unreacted site is converted for good, if that were its only reaction. A product can fall back until its by-product leaves, or until a further step uses it up, which is assumed to take a second. Only the time that a site spends unreacted is counted, so a rate can exceed that step's. The rate includes the wait for a molecule, so it can't exceed the collisions, and methods that all reach that limit may still differ on the barrier. Tunnelling, other conformers and a weakly bound molecule's free gliding are left out, so the spread isn't the whole error. These are single steps on an ideal face, and not rates of growth."}, "known_errors": ["This method's transition states missed our check against measurements: r²SCAN+rVV10 put 18 of 19, mostly of small molecules on silicon and metals, lower against the gas than experiments do, and was off by 0.38 eV on average (76% of their mean size, or 3.7 decades in a rate at 250 °C), and rev-vdW-DF2 by 0.30 eV (59%). A second check judged r²SCAN+rVV10's mean errors by pass marks that we fixed beforehand. Its measurements are mostly of small molecules, and its desorptions mostly of weakly bound ones, near 200 K. The 55 free-energy barriers to desorption from metals were 22% off, mostly too high, which passes, but is no better than guessing one value for all (rev-vdW-DF2 was 30% off, mostly too low, and misses). Without Au and Ag r²SCAN+rVV10's error is 32%, which would miss. The 31 on bare oxides and graphite were 18% off, which passes (rev-vdW-DF2 was 29% off, and misses). The 20 prefactors of desorption were 1.5 decades off, mostly too high, which only just passes, but is no better than guessing one value for all. The 16 free-energy barriers to a first reaction on metals were 26% off, mostly too low, which misses (rev-vdW-DF2 was 26% off, mostly too low, and misses). The 14 free-energy barriers to a layer's decomposition on metals were 51% off, mostly too high, which misses, and is no better than guessing one value for all (rev-vdW-DF2 was 50% off, and misses). The worst was four times too high, in a perfect layer that left its fragments no free site, and 3 more layers gave no value. The 10 chances that a precursor reacts at a collision were 4.2 decades off, too high in 8, which misses, and is no better than guessing one value for all (rev-vdW-DF2 was 4.0 decades off, too high in 8, and misses). About half of those references are our estimates from the dose that saturates a face, whereas the calculation is for its best site. The 12 chances that H₂ or CH₄ reacts at a collision with a metal were 1.6 decades off, too high in 12, which passes (rev-vdW-DF2 was 1.0 decades off, too high in 10, and passes). The 43 full layers' densities were 27% off, which misses. On metals the outcome was right for 42 of 43 molecules that react on heating, and 18 of 27 that leave whole, which misses. Another 5 of its slowest cases hadn't ended. No rate was checked for a precursor of Mo, Ru or Hf, on a native oxide, or for any precursor on a layer.", "The layer is one packing in a small periodic cell, on an ideal slab, and a missing molecule repeats in every cell. A real layer has a range of gaps, and boundaries and dirt, and can spread aside to make room. A co-reactant can also change it, as by hydrolysing a silane's remaining ligands. So these numbers don't say whether a real film grows. No barrier in a layer has been checked against a measurement.", "Forty cases on layers were searched again, from another seed and with twice the effort. In r²SCAN+rVV10, 76 bound states moved by 0.06 eV on average (5% of the binding), and three were lower by 0.2 to 0.9 eV. 126 reactions' tops moved by 0.15 eV (13% of their mean distance from the gas's level): 12 were lower by 0.2 to 1.3 eV, and 14 higher by 0.2 to 1.0. So the fastest rate at 250 °C moved over a hundredfold on 17 of 75 faces. Both searches share their potentials and their rules for sites, and can miss the same path.", "Outside the rates, energies are electronic ones, extrapolated to no smearing, with no zero-point, thermal or entropy terms and no spin–orbit coupling. They hold for this slab and coverage, and the slab's size wasn't varied for this case.", "These are calculated steps on ideal slabs, and no forecast of whether or where a film grows, even where the methods agree. A rule that we built on such steps called 22 of 50 published cases of selective deposition rightly (44%), where always saying “no selectivity” gets 25."], "on_the_full_layer": {"the_layer_alone": {"room_above_the_roomiest_site_Å": 1.8, "work_function_eV": 3.41, "dipole_e_Å": 1.24}, "binding": {"value": {"quantity": "adsorption energy of the whole precursor, which is negative where it binds", "eV": {"r²SCAN+rVV10": -0.43, "optB88-vdW": -0.55, "rev-vdW-DF2": -0.37}, "agreement": "The slab's 3 methods with dispersion agree on the sign, and span 0.18 eV, or 42% of r²SCAN+rVV10's value."}, "held_by": "no bond or hydrogen bond, going by distances", "shortest_distances_Å": {"its Cl to an inhibitor's H": 2.97}, "height_of_its_Hf_above_the_undisturbed_layer's_highest_heavy_atom_Å": 3.9, "bader_charge_of_the_bound_molecule_e": 0.01}, "reactions": [{"sort": "scission of its Hf–Cl bond", "equation": "HfCpCl₃ → Hf(C₅H₅)Cl₂* + Cl*", "outcome": "DFT converged a saddle.", "doubts": ["Some of these results are doubtful; see the notes after them."], "values": [{"quantity": "energy of the saddle, from the layer and the gas apart", "eV": {"r²SCAN+rVV10": 0.47, "optB88-vdW": 0.36, "rev-vdW-DF2": 0.78}, "agreement": "The slab's 3 methods with dispersion agree on the sign, and span 0.42 eV, or 89% of r²SCAN+rVV10's value."}, {"quantity": "barrier, from the bound precursor to the saddle", "eV": {"r²SCAN+rVV10": 0.91, "optB88-vdW": 0.91, "rev-vdW-DF2": 1.15}, "agreement": "The slab's 3 methods with dispersion span 0.24 eV, or 26% of r²SCAN+rVV10's value."}, {"quantity": "that top less the same reaction's on the clean face, each from its own reactants apart, in its own cell and at its own best site, which needn't be the same one", "eV": {"r²SCAN+rVV10": 1.56, "optB88-vdW": 1.0, "rev-vdW-DF2": 1.35}, "agreement": "The slab's 3 methods with dispersion agree on the sign, and span 0.56 eV, or 36% of r²SCAN+rVV10's value."}, {"quantity": "reaction energy with all the products on the surface, from the layer and the gas apart", "eV": {"r²SCAN+rVV10": -0.94, "optB88-vdW": -0.93, "rev-vdW-DF2": -0.55}, "agreement": "The slab's 3 methods with dispersion agree on the sign, and span 0.39 eV, or 41% of r²SCAN+rVV10's value."}], "states": [{"state": "the reaction's top", "energy_eV": 0.47, "lengths_Å": {"Hf179–Cl191": 3.17, "Hf179–Cu93": 3.54, "Cl191–Cu97": 2.89}, "height_of_its_Hf_above_the_undisturbed_layer's_highest_heavy_atom_Å": 0.8, "bonded_neighbours_Å": {"Cu93": "O112 1.93, Cl191 2.32, Cu102 2.35, Cu97 2.38, Cu98 2.66", "Cu97": "9 Cu at 2.38 to 2.58", "Hf179": "O168 2.12, O133 2.21, Cl192 2.40, Cl190 2.41, C180 2.45, C184 2.47, C183 2.53, C181 2.55, C182 2.58", "Cl191": "Cu93 2.32, Cu96 2.61"}, "bader_charges_e": {"Cu93": 0.56, "Cu97": 0.04, "Hf179": 2.45, "Cl191": -0.59}, "work_function_eV": 4.07, "dipole_e_Å": 0.71}, {"state": "the products on the surface", "energy_eV": -0.94, "lengths_Å": {"Hf179–Cl191": 4.78, "Hf179–Cu93": 3.17, "Cl191–Cu97": 3.27}, "height_of_its_Hf_above_the_undisturbed_layer's_highest_heavy_atom_Å": 0.9, "bonded_neighbours_Å": {"Cu93": "O112 2.11, O168 2.18, Cu102 2.33, Cu98 2.40, Cu97 2.50, Hf179 3.17", "Cu97": "O167 2.14, 9 Cu at 2.43 to 2.58", "Hf179": "O168 2.17, O112 2.22, O133 2.24, Cl190 2.43, Cl192 2.45, C183 2.48, C182 2.51, C184 2.51, C181 2.56, C180 2.57, Cu93 3.17", "Cl191": "Cu96 2.29, Cu101 2.34, Cu100 2.49"}, "bader_charges_e": {"Cu93": 0.54, "Cu97": 0.19, "Hf179": 2.51, "Cl191": -0.54}, "work_function_eV": 4.03, "dipole_e_Å": 0.75}], "notes_on_the_results": {"doubts": ["Its saddle wasn't followed down to the reactants and the products.", "The search moved inhibitors by up to 2.9 Å across the face, and the energies include that. No barrier to those moves was calculated, so the layer may block more than this shows."]}}, {"sort": "scission of its Hf–C₅H₅ bond", "equation": "HfCpCl₃ → HfCl₃* + C₅H₅*", "outcome": "Its products didn't keep their bonds as DFT relaxed them."}, {"sort": "an attack at the O that anchors the inhibitor, with a ligand going to the face's Cu", "equation": "[C₂H₃O₂]* + HfCpCl₃ → Cl* + [C₂H₃O₂]Hf(C₅H₅)Cl₂*", "outcome": "DFT converged a saddle, which in the learned potential leads from the whole precursor to the products. On the way in between the inhibitors, the potential found no hump that lay above both its own top of the reaction and a level 1.1 eV under the gas.", "values": [{"quantity": "energy of the saddle, from the layer and the gas apart", "eV": {"r²SCAN+rVV10": 0.21, "optB88-vdW": 0.47, "rev-vdW-DF2": 0.73}, "agreement": "The slab's 3 methods with dispersion agree on the sign, and span 0.52 eV, or 248% of r²SCAN+rVV10's value."}, {"quantity": "barrier, from the bound precursor to the saddle", "eV": {"r²SCAN+rVV10": 0.65, "optB88-vdW": 1.02, "rev-vdW-DF2": 1.1}, "agreement": "The slab's 3 methods with dispersion span 0.45 eV, or 69% of r²SCAN+rVV10's value."}, {"quantity": "reaction energy with all the products on the surface, from the layer and the gas apart", "eV": {"r²SCAN+rVV10": -1.06, "optB88-vdW": -0.88, "rev-vdW-DF2": -0.65}, "agreement": "The slab's 3 methods with dispersion agree on the sign, and span 0.41 eV, or 39% of r²SCAN+rVV10's value."}], "states": [{"state": "the reaction's top", "energy_eV": 0.21, "lengths_Å": {"Hf179–O133": 2.12, "Hf179–Cl190": 3.05, "Cl190–Cu97": 2.46}, "height_of_its_Hf_above_the_undisturbed_layer's_highest_heavy_atom_Å": 0.9, "bonded_neighbours_Å": {"Cu97": "9 Cu at 2.45 to 2.64, Cl190 2.46", "O133": "C131 1.25, Hf179 2.12", "Hf179": "O133 2.12, O167 2.14, Cl192 2.40, Cl191 2.47, Cl190 3.05, C181 2.48, C180 2.52, C182 2.52, C184 2.56, C183 2.57", "Cl190": "Cu97 2.46, Hf179 3.05"}, "bader_charges_e": {"Cu97": 0.27, "O133": -1.29, "Hf179": 2.48, "Cl190": -0.64}, "work_function_eV": 4.35, "dipole_e_Å": 0.47}, {"state": "the products on the surface", "energy_eV": -1.06, "lengths_Å": {"Hf179–O133": 2.05, "Hf179–Cl190": 4.2, "Cl190–Cu97": 2.3}, "height_of_its_Hf_above_the_undisturbed_layer's_highest_heavy_atom_Å": 1.1, "bonded_neighbours_Å": {"Cu97": "Cl190 2.30, 9 Cu at 2.45 to 2.55", "O133": "C131 1.27, Hf179 2.05", "Hf179": "O133 2.05, O167 2.11, Cl191 2.42, Cl192 2.43, C180 2.48, C184 2.48, C183 2.48, C181 2.50, C182 2.50", "Cl190": "Cu97 2.30, Cu102 2.34, Cu98 2.34"}, "bader_charges_e": {"Cu97": 0.22, "O133": -1.3, "Hf179": 2.49, "Cl190": -0.52}, "work_function_eV": 4.26, "dipole_e_Å": 0.55}], "positions_Å": {"the reaction's top": "Cu97 7.33 -0.03 12.31; C131 8.19 3.20 15.01; O133 7.48 2.50 15.78; Hf179 7.09 0.90 17.11; C180 8.94 -0.23 18.39; C181 9.53 0.70 17.50; C182 9.19 2.00 17.97; C183 8.39 1.86 19.11; C184 8.23 0.49 19.37; H185 8.99 -1.30 18.29; H186 10.09 0.46 16.62; H187 9.48 2.94 17.52; H188 7.94 2.67 19.67; H189 7.62 0.05 20.15; Cl190 8.37 -0.14 14.54; Cl191 6.24 -1.29 17.86; Cl192 5.40 2.19 18.24"}}], "rates": {"celsius": [150, 250, 350], "gas_pressure_Pa": 10, "log10_collisions_with_a_site_per_second": [4.1, 4.1, 4.1], "the_whole_molecule": {"vibrations": "estimated", "entropy_of_adsorption_J_per_mol_K_at_250_C_and_1_bar": -189, "desorption": {"log10_rate_constant_per_second": {"r²SCAN+rVV10": ["at once", "at once", "at once"], "rev-vdW-DF2": ["at once", "at once", "at once"], "optB88-vdW": [12.5, "at once", "at once"]}}, "log10_share_of_sites_taken_if_it_did_not_react": {"r²SCAN+rVV10": [-9.8, -10.6, -11.1], "rev-vdW-DF2": [-10.5, -11.2, -11.6], "optB88-vdW": [-8.4, -9.5, -10.2], "spread": [2.1, 1.7, 1.4]}}, "reactions": [{"equation": "HfCpCl₃ → Hf(C₅H₅)Cl₂* + Cl*", "note": "By r²SCAN+rVV10 at 350 °C its product mostly falls back, so its rate rests on the assumed further step, and would be higher if that is quicker.", "vibrations": "estimated", "over_its_transition_state_from_the_bound_molecule": {"log10_prefactor_per_second_at_250_C": 11.3, "log10_rate_constant_per_second": {"r²SCAN+rVV10": [0.8, 2.8, 4.1], "rev-vdW-DF2": [-2.1, 0.5, 2.2], "optB88-vdW": [0.7, 2.7, 4.1], "spread": [2.9, 2.3, 1.9]}}, "log10_rate_per_site_per_second_if_it_were_the_only_reaction": {"r²SCAN+rVV10": [-9.0, -7.9, -8.6], "rev-vdW-DF2": [-12.6, -11.2, -11.7], "optB88-vdW": [-7.7, -7.4, -8.6], "spread": [4.9, 3.8, 3.1]}}, {"equation": "[C₂H₃O₂]* + HfCpCl₃ → Cl* + [C₂H₃O₂]Hf(C₅H₅)Cl₂*, where the inhibitor's group is in square brackets", "note": "By r²SCAN+rVV10 at 250 °C its product mostly falls back, so its rate rests on the assumed further step, and would be higher if that is quicker.", "vibrations": "estimated", "over_its_transition_state_from_the_bound_molecule": {"log10_prefactor_per_second_at_250_C": 11.4, "arrhenius_activation_energy_eV_at_250_C": {"r²SCAN+rVV10": 0.63, "rev-vdW-DF2": 1.08, "optB88-vdW": 1.0}, "log10_rate_constant_per_second": {"r²SCAN+rVV10": [3.9, 5.3, 6.3], "rev-vdW-DF2": [-1.5, 1.0, 2.6], "optB88-vdW": [-0.5, 1.7, 3.3], "spread": [5.4, 4.3, 3.7]}}, "log10_reverse_rate_constant_per_second": {"r²SCAN+rVV10": [-2.2, 0.7, 2.6], "rev-vdW-DF2": [-3.4, -0.3, 1.8], "optB88-vdW": [-3.1, -0.1, 2.0], "spread": [1.2, 1.0, 0.8]}, "log10_rate_of_first_reaching_its_product_per_site_per_second": {"r²SCAN+rVV10": [-5.9, -5.3, -4.8], "rev-vdW-DF2": [-12.0, -10.2, -9.0], "optB88-vdW": [-8.9, -7.7, -6.9], "spread": [6.1, 4.9, 4.2]}, "log10_rate_per_site_per_second_if_it_were_the_only_reaction": {"r²SCAN+rVV10": [-5.9, -6.0, -7.4], "rev-vdW-DF2": [-12.0, -10.4, -10.8], "optB88-vdW": [-8.9, -8.0, -8.8], "spread": [6.1, 4.4, 3.4]}}]}}, "on_the_layer_with_one_molecule_missing": {"the_layer_alone": {"room_above_the_roomiest_site_Å": 2.8, "work_function_eV": 3.36, "dipole_e_Å": 1.28}, "binding": {"value": {"quantity": "adsorption energy of the whole precursor, which is negative where it binds", "eV": {"r²SCAN+rVV10": -0.5, "optB88-vdW": -0.63, "rev-vdW-DF2": -0.39}, "agreement": "The slab's 3 methods with dispersion agree on the sign, and span 0.24 eV, or 48% of r²SCAN+rVV10's value."}, "held_by": "no bond or hydrogen bond, going by distances", "shortest_distances_Å": {"its H to an inhibitor's H": 2.25}, "height_of_its_Hf_above_the_undisturbed_layer's_highest_heavy_atom_Å": 2.5, "bader_charge_of_the_bound_molecule_e": 0.01}, "reactions": [{"sort": "scission of its Hf–Cl bond", "equation": "HfCpCl₃ → Hf(C₅H₅)Cl₂* + Cl*"}, {"sort": "scission of its Hf–C₅H₅ bond", "equation": "HfCpCl₃ → HfCl₃* + C₅H₅*", "outcome": "Its products didn't keep their bonds as DFT relaxed them."}, {"sort": "an attack at the O that anchors the inhibitor, with a ligand going to the face's Cu", "equation": "[C₂H₃O₂]* + HfCpCl₃ → Cl* + [C₂H₃O₂]Hf(C₅H₅)Cl₂*", "outcome": "Its products didn't keep their bonds as DFT relaxed them."}], "rates": {"celsius": [150, 250, 350], "gas_pressure_Pa": 10, "log10_collisions_with_a_site_per_second": [4.1, 4.1, 4.1], "the_whole_molecule": {"vibrations": "estimated", "entropy_of_adsorption_J_per_mol_K_at_250_C_and_1_bar": -189, "desorption": {"log10_rate_constant_per_second": {"r²SCAN+rVV10": ["at once", "at once", "at once"], "rev-vdW-DF2": ["at once", "at once", "at once"], "optB88-vdW": [11.6, 12.8, "at once"]}}, "log10_share_of_sites_taken_if_it_did_not_react": {"r²SCAN+rVV10": [-9.1, -10.0, -10.6], "rev-vdW-DF2": [-10.4, -11.0, -11.5], "optB88-vdW": [-7.5, -8.7, -9.5], "spread": [2.9, 2.3, 2.0]}}, "reactions": [{"equation": "HfCpCl₃ → Hf(C₅H₅)Cl₂* + Cl*"}]}}, "run_times": ["annealing of the layer with the learned potential PET-MAD and D3(BJ), 2 runs (171 to 178 atoms): 677 to 1,304 s each on 16 vCPUs (AMD EPYC).", "search for the precursor's poses on the layer with the learned potential PET-MAD and D3(BJ), 2 runs (185 to 192 atoms): 933 to 980 s each on 16 vCPUs (Intel Xeon).", "search for the precursor's reaction in the layer with the learned potential PET-MAD and D3(BJ), 6 runs (185 to 192 atoms): 3,253 to 6,563 s each on 16 vCPUs (AMD EPYC, Intel Xeon).", "r²SCAN+rVV10 relaxation of a molecule in the DFT code, with the learned potential PET-MAD choosing the steps (14 atoms): 64 s on 8 vCPUs (AMD EPYC).", "r²SCAN+rVV10 single point of a molecule in the DFT code, with a search for lower electronic states (14 atoms): 63 s on 8 vCPUs (AMD EPYC).", "r²SCAN+rVV10 relaxation, with the learned potential PET-MAD choosing the steps, 20 runs (171 to 192 atoms): 133 to 5,120 s each on 16 vCPUs (AMD EPYC, Intel Xeon).", "anneals by molecular dynamics, and relaxations with a learned potential, and not DFT, 8 runs (185 to 192 atoms): 155 to 239 s each on one shared H100.", "a run of the DFT code that needed more memory, 24 runs (185 to 192 atoms): 1,040 to 5,663 s each on 16 vCPUs (AMD EPYC, Intel Xeon).", "r²SCAN+rVV10 single point, with a search for lower electronic states, 7 runs (185 to 192 atoms): 1,003 to 3,184 s each on 32 vCPUs (AMD EPYC, Intel Xeon).", "r²SCAN+rVV10 single point, with a search for lower electronic states, 7 runs (171 to 192 atoms): 1,613 to 8,017 s each on 16 vCPUs (AMD EPYC, Intel Xeon).", "r²SCAN+rVV10 search for a saddle in the DFT code, with the learned potential PET-MAD choosing the steps, 6 runs (185 to 192 atoms): 681 to 10,502 s each on 16 vCPUs (AMD EPYC, Intel Xeon).", "rev-vdW-DF2 single point, with a search for lower electronic states, 3 runs (171 to 192 atoms): 655 to 5,483 s each on 16 vCPUs (AMD EPYC, Intel Xeon).", "optB88-vdW single point, with a search for lower electronic states, 4 runs (171 to 192 atoms): 840 to 3,014 s each on 16 vCPUs (AMD EPYC, Intel Xeon).", "rev-vdW-DF2 single point of a molecule in the DFT code, with a search for lower electronic states (14 atoms): 131 s on 8 vCPUs (Intel Xeon).", "optB88-vdW single point of a molecule in the DFT code, with a search for lower electronic states (14 atoms): 129 s on 8 vCPUs (Intel Xeon).", "rev-vdW-DF2 single point, with a search for lower electronic states, 9 runs (185 to 192 atoms): 479 to 1,923 s each on 32 vCPUs (AMD EPYC, Intel Xeon).", "optB88-vdW single point, with a search for lower electronic states, 8 runs (185 to 192 atoms): 578 to 2,191 s each on 32 vCPUs (AMD EPYC, Intel Xeon).", "r²SCAN+rVV10 held relaxation, with the learned potential PET-MAD choosing the steps, 2 runs (185 atoms): 856 to 1,078 s each on 16 vCPUs (Intel Xeon)."]}